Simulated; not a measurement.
{"formula": "RbSmS2", "space_group": "R-3m", "property": "infrared spectrum", "method": {"name": "r²SCAN+rVV10, from the harmonic vibrations at Γ and the Born charges, with the response to a field in r²SCAN", "program": "our DFT code", "known_error": "In our tests of r²SCAN on 200 measured infrared and Raman lines of 41 crystals, half of the frequencies were within 1.6% and nine in ten within 7%, soft ones worst, but no intensity was compared with a measurement; none of those tests used our PAW files with 4f in the core."}, "notes": ["By symmetry, the optical modes are A1g + Eg, seen in Raman spectra alone; and 2A2u + 2Eu, seen in infrared spectra alone.", "Only a few kinds of bond are examined in naming a mode's motion, so it may also stretch others.", "The lines are at their harmonic, transverse frequencies. Stability away from Γ wasn't calculated. Intensities are areas, averaged over directions and for a mole of the formula as it's written. A relative one has the largest as 100, and is null where symmetry forbids the line. Brackets give the direction of the field that is absorbed. Only the main shares of the kinetic energy are given.", "The remaining notes are on the crystal's structure and ground state.", "Sm is calculated as trivalent, with its 4f electrons held in the core, so their moment and levels are left out. Its PAW file is pslibrary's, regenerated with an added f projector that was set by agreement with VASP.", "Sm's empty 4f level may really lie below the conduction band, and narrow the gap.", "The gap in r²SCAN+rVV10 is usually too narrow, unless a real 4f level lies inside it."], "values": {"infrared_active_lines": 4, "strongest_line_cm-1": 172, "its_intensity_km_per_mol": 1178, "total_intensity_km_per_mol": 1459, "highest_polar_longitudinal_frequency_cm-1": 289, "lines": [{"frequency_cm-1": 74, "symmetry": "Eu (⊥ c)", "relative_intensity": 0, "raman_active": false, "kinetic_energy": "Rb 69%, Sm 29%"}, {"frequency_cm-1": 124, "symmetry": "A2u (∥ c)", "relative_intensity": 5, "raman_active": false, "kinetic_energy": "Rb 71%, Sm 19%"}, {"frequency_cm-1": 172, "symmetry": "Eu (⊥ c)", "relative_intensity": 100, "raman_active": false, "kinetic_energy": "S 77%, Sm 20%", "motion": "stretches Sm–S"}, {"frequency_cm-1": 213, "symmetry": "Eg", "relative_intensity": null, "raman_active": true, "kinetic_energy": "S 100%", "motion": "stretches Sm–S"}, {"frequency_cm-1": 234, "symmetry": "A2u (∥ c)", "relative_intensity": 19, "raman_active": false, "kinetic_energy": "S 69%, Sm 31%", "motion": "stretches Sm–S"}, {"frequency_cm-1": 269, "symmetry": "A1g", "relative_intensity": null, "raman_active": true, "kinetic_energy": "S 100%"}]}, "structure": {"cell": {"a": 4.132, "c": 22.868}, "sites": [["Rb", "3a", 0, 0, 0], ["Sm", "3b", 0, 0, 0.5], ["S", "6c", 0, 0, 0.2326]], "relaxed_in": "r²SCAN+rVV10", "starting_structure": "a measured one from the Crystallography Open Database"}, "ground_state": {"method": "r²SCAN+rVV10", "program": "our DFT code", "energy_above_hull_meV_per_atom": 0, "magnetic_order_without_4f_moments": "none"}, "notes_on_the_results": {"notes": ["The Born charges, as means over directions and each element's atoms, are 1.28 for Rb, 3.61 for Sm and −2.45 for S. A line's dipole needn't follow from the mean Born charges, since their principal values run from 1.03 to 1.79 for Rb, from 2.00 to 4.42 for Sm and from −2.72 to −1.90 for S."]}, "run_times": {"this_property": ["Our DFT code, r²SCAN+rVV10 finite-difference Γ-point phonons with their ground state (4 atoms, 100 k-points): 3.4 min on 4 vCPUs (Intel Xeon 6975P-C).", "Our DFT code, r²SCAN DFPT permittivity and Born charges with their ground state (4 atoms, 100 k-points, 240-point k-mesh for the field's response in a reduced basis, 1,120-point k-mesh for the sum of the electric susceptibility): 2.1 min on 4 vCPUs (Intel Xeon 6975P-C).", "Together these used 22 vCPU-minutes."]}}